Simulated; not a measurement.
{"formula": "Tl2O3", "space_group": "Ia-3", "property": "relaxed structure and ground state", "method": {"name": "PBE", "program": "dft", "in_general": "The crystal is relaxed with density functional theory in a plane-wave PAW code, using PBE, a GGA functional, with spin. DFT starts from a learned potential's guess (PET-MAD or PET-OMat) where that lies near the starting structure, and from the starting structure too where the guess goes far. A few collinear magnetic orders are tried wherever a moment survives, and the relaxation keeps the starting symmetry unless such an order lowers it. All this is at 0 K, for perfectly ordered crystals, without zero-point energy, spin–orbit coupling, a Hubbard U or long-range dispersion forces."}, "structure": {"cell": {"a": 10.762}, "sites": [["Tl", "8a", 0, 0, 0], ["Tl", "24d", 0.2833, 0, 0.25], ["O", "48e", 0.0957, 0.1379, 0.6336]], "relaxed_in": "PBE", "starting_structure": "a measured one from the Crystallography Open Database", "before_relaxation": {"space_group": "Ia-3", "cell": {"a": 10.536}, "sites": [["Tl", "8a", 0, 0, 0], ["Tl", "24d", 0.2843, 0, 0.25], ["O", "48e", 0.1069, 0.1482, 0.6397]]}}, "values": {"volume_Å3_per_atom": 15.58, "density_g_per_cm3": 9.74, "formation_energy_eV_per_atom": -0.639, "band_gap_eV": 0.0, "magnetic_order": "none"}, "measured": ["Measured at an unlisted temperature: a = 10.536 Å (Berastegui et al., Solid State Sciences 6, 433, 2004; COD 1535188). The relaxed volume is 6.6% larger. In the measured cell, the relaxed fractional coordinates put every atom within 0.18 Å of its measured place. One Tl atom's 6 nearest O in the measured crystal lie at a mean of 2.42 Å, and in the relaxed one the same atoms lie at a mean of 2.31 Å. Either the calculation or the measurement may be at fault, since published coordinates are often much less sure than the cell."], "notes_on_the_results": {"notes": ["Relaxed Tl₂O₃: space group Ia-3, 40 atoms in the primitive cell, 15.58 Å³ per atom, 9.74 g/cm³", "Neighbours: Tl1 has 6 O at 2.31 Å [TlO₆ octahedron, angles 81 to 99°]. Tl2 has 6 O (2 at 2.26, 2 at 2.34 and 2 at 2.35 Å). O has 4 Tl at 2.26 to 2.35 Å. The shortest Tl–Tl distance is 3.56 Å.", "DFT ends in this structure both from the starting structure and from a learned potential's guess.", "Formation energy: −0.639 eV per atom, from hcp Tl (space group P6_3/mmc) and O₂ molecules.", "Magnetism: no moments survive from a start with parallel spins.", "Band gap (PBE): none, or under 0.05 eV, as the valence and conduction bands touch or nearly do. The density of states at the Fermi level, averaged over about 0.1 eV, is 0.09 per eV per atom."]}, "run_times": {"this_calculation": ["The learned potential PET-MAD, first guess at the structure, which DFT may not use (40 atoms): 13 s on 4 vCPUs (Intel Xeon).", "PBE single point, 4 runs (40 atoms): from 8 s (32 k-points, light settings) to 17 s (3×3×3 k-mesh, spin-polarised) on 4 vCPUs (AMD EPYC), summing to 55 s.", "PBE single point (40 atoms, 6×6×6 k-mesh): 17 s on 16 vCPUs (AMD EPYC).", "PBE relaxation, 2 runs (40 atoms): 9 s (3×3×3 k-mesh, 5 steps) and 14 s (4×4×4 k-mesh, 6 steps) on 16 vCPUs.", "PBE single point with band energies (40 atoms, 5×5×5 k-mesh, bands at 38 k-points): 16 s on 16 vCPUs (AMD EPYC).", "Together these used 19 vCPU-minutes."]}}